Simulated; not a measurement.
{"formula": "Ag2CuPSe4", "space_group": "I-4", "property": "piezoelectric response", "method": {"name": "r²SCAN, from the Berry phases and stresses of strained cells, the Born charges and the vibrations at Γ, at 0 K", "program": "dft", "known_error": "In our tests of r²SCAN on three crystals like wurtzite, d₃₃ was 2 to 20% from the measured one, and a soft crystal's coefficients, or those whose electrons' and atoms' parts largely cancel, can be much further off."}, "notes": ["The remaining notes are on the crystal's structure and ground state.", "r²SCAN puts Cu's and Ag's filled d levels too high, so such a compound's gap is typically 0.6 to 1.1 eV too narrow, and can close."], "caution": "Some of these results are doubtful; see the notes after them.", "values": {"largest_longitudinal_e_C_per_m2": null, "largest_longitudinal_d_pC_per_N": null, "largest_shear_d_pC_per_N": null, "size_of_hydrostatic_d_pC_per_N": null, "largest_longitudinal_g_mV_m_per_N": null, "largest_thickness_coupling_k2_percent": null, "largest_shear_thickness_coupling_k2_percent": null, "largest_clamped_film_e31f_C_per_m2": null, "largest_harvesting_figure_GPa": null, "e_C_per_m2": null, "d_pC_per_N": null}, "structure": {"cell": {"a": 5.94, "c": 10.573}, "sites": [["Ag", "2a", 0, 0, 0], ["Ag", "2c", 0, 0.5, 0.25], ["Cu", "2b", 0, 0, 0.5], ["P", "2d", 0, 0.5, 0.75], ["Se", "8g", 0.202, 0.2647, 0.6273]], "relaxed_in": "r²SCAN", "starting_structure": "a calculated one from the Alexandria database"}, "ground_state": {"method": "r²SCAN", "program": "dft", "energy_above_hull_meV_per_atom": 13, "magnetic_order": "none"}, "notes_on_the_results": {"notes": ["No reliable coefficients were found. The lowest vibration at Γ has a frequency of 12i cm⁻¹, which is within its error of zero, so the calculation can't tell whether the crystal would distort. That vibration's kinetic energy is 59% Ag and 33% Se.", "Its numbers would have been too unsure to count in any case. The response to a field didn't converge with the k-points. The DFT code puts the error of ε∞ at 0.74."]}, "run_times": {"this_property": ["r²SCAN DFPT Γ-point phonons, permittivity and Born charges with their ground state (8 atoms, 200 k-points, 800-point k-mesh for the field's response in a reduced basis): 8.6 min on 16 vCPUs (AMD EPYC).", "r²SCAN DFPT permittivity and Born charges with their ground state (8 atoms, 800 k-points, 2,560-point k-mesh for the field's response in a reduced basis): 21 min on 32 vCPUs (Intel Xeon).", "r²SCAN DFPT Γ-point phonons with their ground state (8 atoms, 800 k-points): 30 min on 16 vCPUs (AMD EPYC).", "Together these used 22 vCPU-hours."]}}